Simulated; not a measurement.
{"formula": "Zr2Ni", "space_group": "I4/mcm", "property": "sound speeds, the Debye temperature, and rough estimates of the thermal conductivity", "method": {"name": "Christoffel's equation for sound, starting from the crystal as relaxed in r²SCAN+rVV10", "program": "dft", "run_in": "r²SCAN+rVV10", "by_quantity": ["Debye temperature, longitudinal speed of sound, transverse speed of sound: r²SCAN+rVV10, from the elastic constants"], "in_general": "The elastic constants, from strained cells in the ground state's own method, give the speeds and the Debye temperature. Cahill's model gives the conductivity of a glass, and Slack's formula a rough one for the crystal, with no scattering calculated and the anharmonicity guessed from Poisson's ratio. In our test on 51 measured crystals, with r²SCAN's elastic constants, Slack's was typically off by a factor of 2.6, either way. The ground state's own program gives the stresses. Our own scripts fit the elastic constants to them, and apply the published formulas."}, "values": {"longitudinal_sound_speed_of_a_polycrystal_in_km/s": 4.52, "shear_sound_speed_of_a_polycrystal_in_km/s": 1.59, "Debye_mean_of_the_sound_speeds_in_km/s": 1.73, "highest_sound_speed_in_any_direction_in_km/s": 4.8, "lowest_sound_speed_in_any_direction_in_km/s": 0.82, "acoustic_impedance_of_a_polycrystal_in_MRayl": 33.3, "Debye_temperature_from_the_elastic_constants_in_K": 196, "least_lattice_thermal_conductivity_at_300_K_by_Cahill's_model_in_W/(m_K)": 0.58, "lattice_thermal_conductivity_at_300_K_by_Slack's_formula_in_W/(m_K)": null}, "structure": {"cell": {"a": 6.456, "c": 5.219}, "sites": [["Zr", "8h", 0.1642, 0.6642, 0], ["Ni", "4a", 0, 0, 0.25]], "relaxed_in": "r²SCAN+rVV10", "starting_structure": "a measured one from the Crystallography Open Database"}, "notes_on_the_results": {"notes": ["Sound, from the elastic constants by the DFT code's r²SCAN+rVV10: in a polycrystal 4.52 km/s lengthwise and 1.59 in shear, from a bulk modulus of 126 GPa, a shear modulus of 18.6 GPa and a density of 7.36 g/cm³. Its acoustic impedance is 33.3 MRayl.", "The three waves' speeds in km/s are 4.80, 1.86 and 0.82 along a; 4.73, 1.86 and 1.86 along c. Over all directions they range from 0.82 to 4.80.", "Debye temperature: 196 K, from a mean speed of 1.73 km/s, which is over the single crystal's directions and weights the slowest waves most.", "Cahill's model gives 0.58 W/(m K) at 300 K for the conductivity that its lattice would have as a glass, which is roughly the least that it could have.", "In r²SCAN+rVV10 it is a metal, whose electrons carry and scatter heat, so Slack's estimate is left out."]}, "run_times": {"this_calculation": ["r²SCAN+rVV10 relaxation in a fixed cell for the elastic constants, 4 runs (6 atoms, 13×13×13 k-mesh): from 79 s (4 steps) to 2.5 min (5 steps) on 16 vCPUs (AMD EPYC), summing to 7.6 min."]}}